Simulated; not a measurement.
{"formula": "Ti3Ta3Pt2", "space_group": "Pmm2", "property": "plasma frequency and Fermi velocity", "method": {"name": "r²SCAN", "program": "The DFT code and BoltzTraP2 26.3.1", "known_error": "In our tests on 28 metals, its plasma frequencies missed the measured ones by 13% in the median and were mostly too high, most of all in the magnets Fe and FeSn, at 1.7 and 2.6 times the measured."}, "notes": ["BoltzTraP2 interpolated the bands from 2353 irreducible k-points. The sums over the Fermi surface are at 300 K, without spin–orbit coupling. The plasma frequency is Drude's, unscreened. All electrons are taken to have one mean free path λ, which isn't calculated. Correlations that make electrons heavier are left out.", "These are the figures of the magnetic order that is given, and can change much with that order."], "caution": "The crystal's structure or ground state is in some doubt; see the notes after the results.", "values": {"plasma_frequency_eV": 3.05, "rms_fermi_velocity_1e5_m_per_s": 3.67, "resistivity_times_mean_free_path_1e-16_ohm_m2": 21.0, "lowest_plasma_frequency_eV": 2.91, "highest_plasma_frequency_eV": 3.13, "resistivity_times_mean_free_path_along_best_axis_1e-16_ohm_m2": 18.6, "resistivity_times_mean_free_path_along_worst_axis_1e-16_ohm_m2": 23.3}, "structure": {"cell": {"a": 5.064, "b": 5.136, "c": 5.079}, "sites": [["Ti", "1a", 0, 0, 0], ["Ti", "2f", 0.2497, 0.5, 0.247], ["Ta", "1a", 0, 0, 0.5021], ["Ta", "2h", 0.5, 0.2495, 0.7519], ["Pt", "1b", 0, 0.5, 0.7485], ["Pt", "1c", 0.5, 0, 0.2485]], "relaxed_in": "r²SCAN", "starting_structure": "a calculated one from the Open Quantum Materials Database"}, "ground_state": {"method": "r²SCAN", "program": "dft", "energy_above_hull_meV_per_atom": 0, "magnetic_order": "antiferromagnetic", "kind_of_order_is_decided_in_this_method": false}, "notes_on_the_results": {"notes": ["The plasma frequency is 3.13 eV along a, 3.09 along c and 2.91 along b, with a root mean square of 3.05. On their own k-mesh, these sums have 0.44 states per eV and atom at the Fermi level.", "The resistivity times λ is 18.6 × 10⁻¹⁶ Ω m² along a, 21.5 along c and 23.3 along b, with a harmonic mean of 21.0.", "The remaining notes are on the crystal's structure and ground state.", "The magnetic order is undecided, since the lowest states are too close to rank with confidence. Only some starts reach its moments, and DFT often gives such a metal moments that the real one lacks, so this one's may not be real."]}, "run_times": {"this_property": ["r²SCAN single point with band energies, 14 runs (16 atoms, 350 k-points, spin-polarised): from 57 s (bands at 63 k-points) to 2.3 min (bands at 320 k-points) on 16 vCPUs, summing to 28 min.", "BoltzTraP2, band interpolation and Boltzmann transport, 5 runs (16 atoms): from 4 s (20 bands, 63 irreducible k-points) to 35 s (22 bands, 2,353 irreducible k-points) on 4 vCPUs (AMD EPYC), summing to 58 s.", "Together these used 7.5 vCPU-hours."]}}